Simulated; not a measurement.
{"formula": "KMgCl3", "space_group": "Pm-3m", "property": "relaxed structure and formation energy", "method": {"name": "r²SCAN", "program": "dft", "known_error": "On oxides and halides in our tests, it missed measured formation enthalpies by 0.07 eV per atom and volumes by 1% on average. Its competing phases and elements may have used any of our builds. Put on one zero, their energies agreed within 0.13 meV per atom in nine of ten, but about one magnetic run in fifty ended in another state."}, "notes": ["A learned potential took the relaxation's first steps, and DFT finished it. No distortion of lower symmetry was looked for, except any that an order of spins or orbitals brings, so the crystal may be unstable against one.", "The hull is built from a list of measured and predicted phases of these elements, in the same method. Most of those were relaxed by a learned potential and then loosely by DFT, which in a few left the potential's cell as it was.", "The formation energy is relative to bcc K, hcp Mg and Cl₂ molecules.", "The gap of a halide in r²SCAN is typically 25 to 35% too narrow, by our tests."], "values": {"formation_energy_eV_per_atom": -2.202, "energy_above_hull_meV_per_atom": 21, "cohesive_energy_eV_per_atom": 3.49, "band_gap_eV": 5.28, "gap_is_direct": false, "least_direct_gap_eV": 5.75, "density_g_per_cm3": 2.3, "volume_Å3_per_atom": 24.51, "magnetic_order": "none", "dimensions_of_bonding": 3, "is_polar": false, "nearest_neighbours_Å": {"Mg–Cl": 2.48, "K–Cl": 3.51}, "neighbours": {"K": "12 Cl at 3.51 Å [KCl₁₂ cuboctahedron]", "Mg": "6 Cl at 2.48 Å [MgCl₆ octahedron]", "Cl": "2 Mg at 2.48 Å (180° apart) and 4 K at 3.51 Å"}, "lowest_mixture_of_other_formulas": [{"formula": "K2Mg3Cl8", "space_group": "C2/m", "share_of_atoms": 0.78, "formation_energy_eV_per_atom": -2.199, "structure_is_from": "OQMD"}, {"formula": "K4MgCl6", "space_group": "R-3c", "share_of_atoms": 0.22, "formation_energy_eV_per_atom": -2.238, "structure_is_from": "Alexandria"}], "energy_above_that_mixture_meV_per_atom": 6}, "measured": ["Measured on KMgCl3 (phase not stated): density 2.2 g/cm³."], "structure": {"cell": {"a": 4.967}, "sites": [["K", "1a", 0, 0, 0], ["Mg", "1b", 0.5, 0.5, 0.5], ["Cl", "3c", 0, 0.5, 0.5]], "relaxed_in": "r²SCAN", "before_relaxation": {"source": "a calculated one from the Materials Cloud three-dimensional crystals database, as copied in the data set Massive Atomic Diversity", "space_group": "Pm-3m", "cell": {"a": 4.94}, "sites": [["K", "1a", 0, 0, 0], ["Mg", "1b", 0.5, 0.5, 0.5], ["Cl", "3c", 0, 0.5, 0.5]]}}, "notes_on_the_results": {"notes": ["Through its 6 Cl, Mg shares corners with 6 Mg (Mg–Cl–Mg 180°). That count leaves out K.", "The crystal lies 21 meV per atom above another structure of this formula, one from Alexandria in space group Pnma. That structure has a formation energy of −2.223 eV per atom and 24.2 Å³ per atom, and is listed with 20 atoms in its primitive cell. On its own mesh of k-points, that structure's gap is 5.8 eV in r²SCAN.", "No moments survive from a start with parallel spins.", "The band gap is indirect, from R to Γ. The least direct gap lies at Γ."]}, "run_times": {"relaxation_and_ground_state": ["r²SCAN single point (5 atoms, 5×5×5 k-mesh, spin-polarised): 5 s on 4 vCPUs (AMD EPYC).", "r²SCAN relaxation, 2 runs (5 atoms): 7 s (5×5×5 k-mesh, 4 steps) and 7 s (500 k-points, 2 steps) on 4 vCPUs (AMD EPYC).", "r²SCAN single point with band energies, 2 runs (5 atoms, 5×5×5 k-mesh): 5 s (bands at 10 k-points) and 6 s (bands at 36 k-points) on 4 vCPUs (AMD EPYC).", "Together these used 2.0 vCPU-minutes."]}}